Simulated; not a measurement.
{"property": "XPS core-level shifts at a defect", "host": "β-Si₃N₄", "formula": "Si3N4", "space_group": "P6_3/m", "defect": "B on a site of Si next to Ge on a site of Si", "symbol": "B_Si–Ge_Si(-1)", "charge": -1, "series": ["Core-level shifts of B in β-Si₃N₄", "Core-level shifts of Ge in β-Si₃N₄", "Core-level shifts of the host's atoms around a guest on a site of Si next to Ge on a site of Si in β-Si₃N₄"], "method": "Every value is calculated by DFT, and not measured, in the plane-wave PAW program VASP 6.6.1. The cell has 168 sites, on a lattice from r²SCAN in our DFT code, with one mean-value k-point, a cutoff of 410 eV, a finer grid for the density than usual and the PAW files B_GW, Ge_d_GW, N and Si_GW. The start is the lowest state of this charge in an earlier search of many sites, shapes and spins, in r²SCAN and HSE06. Its relaxation is in the meta-GGA r²SCAN, as a closed shell. That state's bonds, charges and core levels are used to choose at most three atoms, within 5.5 Å of the defect. On that structure, r²SCAN, the screened hybrid HSE06 and the GGA PBEsol give each one's binding energy as the difference of two total energies (ΔSCF), without and with a whole core hole. Its electron leaves the cell, the valence electrons relax, and the atoms and the other core electrons are held. The hole has no spin, and there is no spin–orbit coupling. Such an energy holds a constant of the PAW file, so only its shift is given, from a reference in the same supercell. Our own code aligns each cell with the perfect one by its far atoms' core levels, and takes out the potential of a charged defect's images, as Kumagai and Oba's point charges (Phys. Rev. B 89, 195205) in the crystal's calculated static permittivity. Bader charges are from critic2, with the smooth valence density summed in the whole density's basins, so they can differ from all-electron ones. The warm-ups start from neutral atoms' density, which in a charged cell draws a harmless warning from VASP's mixer (BRMIX).", "definitions": "A positive shift is to a higher binding energy. It's that between two peaks of one sample, with one Fermi level, in the limit of few defects. A defect that moves the Fermi level also moves all the peaks together, which isn't counted. A charged defect's own potential is counted, with no screening by free carriers or by a nearby defect of the other sign. The initial-state part is from the Kohn–Sham core level in the ground state, and the screening part is the rest, which is negative where the electrons screen the hole better than at the reference. The final state is the one that an SCF with a closed shell reached, and there are no satellites, widths or intensities. Few atoms lie beside a dilute defect, so a shift doesn't show that its peak could be seen. A small v is a vacancy.", "lab_check": "This method missed its lab check, whose mark was a mean miss of 25%. On 36 shifts of a host's atom with one or two known bonds changed, r²SCAN's mean miss was 0.63 eV, or 56% of the measured shifts' mean size (59% in HSE06 and 52% in PBEsol). Of the 34 that were measured at 0.3 eV or more, it gave 33 the right sign and 1 almost no shift, but it gave the smaller shift of Si–H in silicon the wrong sign. All are lines of O, C, Si, Ge or As, so no metal's line was checked, and none was measured at a lone defect in a bulk crystal. They are of the same bond at a surface, at an interface or in a film, where its strain, screening and charge differ. Our shift was too large in 13 of the 14 where our defect was charged (mostly O–H), and too small in 15 of the 22 where it was neutral. On 6 shifts between two forms of a guest, mostly in heavily doped or implanted samples, r²SCAN's mean miss was 2.55 eV (89%), with every sign right. Most of that miss is from two shifts in SiO₂ between forms of opposite charge, which it made about 2.5 times too large.", "known_error": "In our tests in r²SCAN, a cell about twice as large moved 35 shifts at 16 charged defects by a mean 0.02 eV (1.5% of their mean size) and at most 0.08, and 12 shifts at 6 neutral ones by a mean 0.04 eV (6%) and at most 0.15, at a deep defect in silicon. A cutoff of 600 eV with harder PAW files for the light elements moved 20 shifts by a mean 0.01 eV (0.7%). Like atoms' core levels in the perfect cells differ by up to 0.04 eV, and mostly by under 0.01, so a shift of under 0.1 eV means little. Searching 61 defects again, with three times the random moves, found a lower state at 7 of their 183 stable charges (4%).", "notes": ["In our test on one pair of gas molecules, the frozen core of this PAW file for B made the B 1s shift 7% larger than all-electron ΔSCF's in PySCF."], "lines": [{"line": "B 1s", "atom": "B1", "which": "the defect's own B", "neighbours_in_r²SCAN": "4 N at 1.58 to 1.64 Å", "Bader_charge_in_r²SCAN_e": 2.26, "against": "the line of B_Si(-1) in the same crystal", "shift_eV": {"r²SCAN": -0.03, "HSE06": -0.03, "PBEsol": -0.03}, "agreement_between_methods": "The three methods agree that it's within 0.1 eV of zero. They span 0.00 eV.", "parts_in_r²SCAN_eV": {"initial_state": -0.03, "screening": 0.0}, "alignment_and_images_included_in_r²SCAN_eV": 0.0, "reference_sites_in_r²SCAN": [{"neighbours": "4 N at 1.60 to 1.62 Å", "Bader_charge_e": 2.25}]}, {"line": "Ge 2p", "atom": "Ge2", "which": "the defect's own Ge", "neighbours_in_r²SCAN": "4 N at 1.81 to 1.86 Å", "Bader_charge_in_r²SCAN_e": 2.17, "against": "the line of Ge_Si(0) in the same crystal", "shift_eV": {"r²SCAN": -0.64, "HSE06": -0.64, "PBEsol": -0.63}, "agreement_between_methods": "The three methods agree on the sign. They span 0.01 eV, or 2% of their mean size.", "parts_in_r²SCAN_eV": {"initial_state": -0.62, "screening": -0.02}, "alignment_and_images_included_in_r²SCAN_eV": -0.5, "reference_sites_in_r²SCAN": [{"neighbours": "4 N at 1.82 Å", "Bader_charge_e": 2.19}]}, {"line": "N 1s", "atom": "N3", "which": "the N whose bonds the defect changes most, or one of several such, which is on or near a site of its own, 1.6 Å from the nearest part of the defect", "neighbours_in_r²SCAN": "1 B at 1.58 Å, 1 Si at 1.71 Å and 1 Ge at 1.81 Å", "Bader_charge_in_r²SCAN_e": -2.02, "against": "the line of N on the same kind of site in the perfect crystal", "shift_eV": {"r²SCAN": -0.93, "HSE06": -0.93, "PBEsol": -0.86}, "shift_from_the_mean_line_of_all_its_sites_eV": {"r²SCAN": -1.23, "HSE06": -1.23, "PBEsol": -1.15}, "agreement_between_methods": "The three methods agree on the sign. They span 0.07 eV, or 8% of their mean size.", "parts_in_r²SCAN_eV": {"initial_state": -0.67, "screening": -0.26}, "alignment_and_images_included_in_r²SCAN_eV": -0.51, "reference_sites_in_r²SCAN": [{"share": 0.75, "neighbours": "3 Si at 1.73 to 1.74 Å", "Bader_charge_e": -2.33, "shift_from_the_mean_eV": 0.1}, {"is_this_atom's": true, "share": 0.25, "neighbours": "3 Si at 1.73 Å", "Bader_charge_e": -2.33, "shift_from_the_mean_eV": -0.3}]}], "structure_in_r²SCAN": {"shape": "One B lies on a 4-fold site of Si, with 4 N at 1.58 to 1.64 Å. One Ge lies on a 4-fold site of Si, with 4 N at 1.81 to 1.86 Å. Those two atoms are 2.90 Å apart.", "largest_force_eV_per_Å": 0.03, "triplet_above_the_closed_shell_at_this_structure_and_k_point_eV": 5.13, "nearest_and_most_shifted_atoms": {"columns": "atom, x, y and z (Å from the defect's middle), Bader charge (e), and initial-state shift (eV; B 1s, Ge 2p, N 1s and Si 2p) from its own site in the perfect crystal, or for one of the defect's own atoms from its reference", "rows": ["B1 1.437 -0.184 0.001 +2.26 -0.03", "Ge2 -1.436 0.184 -0.001 +2.17 -0.62", "N3 0.022 -0.881 0.002 -2.02 -0.67", "N4 2.215 -0.595 1.356 -2.28 -0.92", "N5 2.216 -0.595 -1.354 -2.28 -0.92", "N6 1.207 1.436 0.001 -2.27 -0.80", "N7 -1.592 1.174 -1.538 -2.11 -0.42", "N8 -1.591 1.175 1.537 -2.11 -0.42", "N9 -2.965 -0.874 -0.002 -2.13 -0.38", "Si10 1.411 -0.189 -2.826 +3.10 -0.62", "Si11 1.411 -0.189 2.828 +3.10 -0.63", "Si12 -1.563 0.183 2.935 +3.11 -0.52", "Si13 -1.565 0.182 -2.937 +3.11 -0.52", "Si14 -0.325 -2.553 0.005 +3.10 -0.67", "Si15 3.776 -1.305 1.422 +3.10 -0.64", "Si16 3.777 -1.305 -1.423 +3.10 -0.64", "N17 1.202 -3.353 0.005 -2.34 -0.66"]}, "references": {"B_Si(-1)": "One B lies on a 4-fold site of Si, with 4 N at 1.60 to 1.62 Å.", "Ge_Si(0)": "One Ge lies on a 4-fold site of Si, with 4 N at 1.82 Å."}, "primitive_cell_Å": ["0.0000 0.0000 -2.9061", "3.8027 -6.5865 0.0000", "-7.6055 0.0000 0.0000"], "supercell_matrix": [[0, 2, 1], [0, 1, -1], [-4, -1, 0]], "nearest_image_Å": 13.2}, "run_times": ["r²SCAN relaxation in VASP, with core levels and a triplet's single point, 3 runs (168 atoms): 598 to 703 s each on 16 vCPUs (AMD EPYC).", "r²SCAN relaxation of the perfect cell in VASP, with core levels (168 atoms): 312 s on 16 vCPUs (AMD EPYC).", "r²SCAN single point in VASP, and its Bader charges in critic2, 4 runs (168 atoms): 275 to 582 s each on 16 vCPUs (AMD EPYC).", "r²SCAN single points without a core hole and with each, in VASP, from a semilocal warm-up, 4 runs (168 atoms): 261 to 1,831 s each on 16 vCPUs (AMD EPYC, Intel Xeon).", "HSE06 single point without a core hole, in VASP, from a semilocal warm-up, 4 runs (168 atoms): 580 to 1,181 s each on 16 vCPUs (AMD EPYC, Intel Xeon).", "HSE06 single point with a core hole, in VASP, from a semilocal warm-up, 7 runs (168 atoms): 754 to 1,303 s each on 16 vCPUs (AMD EPYC, Intel Xeon).", "PBEsol single points without a core hole and with each, in VASP, from a semilocal warm-up, 4 runs (168 atoms): 224 to 586 s each on 16 vCPUs (AMD EPYC, Intel Xeon).", "PBEsol single point without a core hole, in VASP, from a semilocal warm-up (168 atoms): 283 s on 16 vCPUs (AMD EPYC)."]}